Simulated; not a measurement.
{"formula": "LiSiB6", "space_group": "Cmce", "property": "electronic permittivity and Born charges", "method": {"name": "HSE06 perturbation theory, with the ions held, on the structure from r²SCAN", "program": "dft", "known_error": "In our tests of HSE06 on 19 crystals without moments, the electronic permittivity was typically 2% from the measured one, and at worst 35% too low."}, "notes": ["The indices and the reflectance, at normal incidence, hold well below the gap and above the vibrations, and the polarisability is by Clausius and Mossotti's relation. A single permittivity is a mean over directions, and the single index and the reflectance follow from the mean electronic permittivity. The principal indices are listed lowest first, and the birefringence is their spread.", "Tensors have x along a and y in the plane of a and b, and a Born tensor is that of the atom at its site's listed position, with a row for each direction of the field. An element's sites are numbered in the structure's order.", "The structure's stability wasn't tested in HSE06.", "The remaining notes are on the crystal's structure and ground state.", "The gap in r²SCAN is typically 20 to 30% too narrow, by our tests."], "values": {"electronic_permittivity": 7.46, "refractive_index": 2.73, "principal_refractive_indices": [2.704, 2.737, 2.752], "birefringence": 0.048, "reflectance_below_the_gap": 0.215, "electronic_polarisability_Å3_per_formula_unit": 11.5, "electronic_permittivity_tensor": [[7.57, 0, 0], [0, 7.31, 0], [0, 0, 7.49]], "born_charges_e": [{"site": "Li", "mean": 1.33, "tensor": [[1.13, 0, 0], [0, 1.36, -0.06], [0, -0.08, 1.48]]}, {"site": "Si", "mean": 0.86, "tensor": [[0.93, 0, 0], [0, 1.07, 0.26], [0, 0.23, 0.58]]}, {"site": "B1", "mean": -0.37, "tensor": [[-0.6, 0, 0], [0, -0.62, 0.33], [0, 0.45, 0.09]]}, {"site": "B2", "mean": -0.4, "tensor": [[-0.6, 0, 0], [0, 0.17, -0.2], [0, -0.31, -0.78]]}, {"site": "B3", "mean": -0.21, "tensor": [[-0.2, 0.01, -0.35], [-0.02, -0.45, 0.03], [-0.24, 0.01, 0.01]]}, {"site": "B4", "mean": -0.49, "tensor": [[-0.23, 0.29, 0.26], [0.26, -0.54, 0.15], [0.24, 0.1, -0.7]]}]}, "structure": {"cell": {"a": 6.102, "b": 10.983, "c": 8.411}, "sites": [["Li", "8f", 0, 0.1738, 0.1603], ["Si", "8f", 0, 0.1658, 0.8798], ["B", "8f", 0, 0.1007, 0.6506], ["B", "8f", 0, 0.152, 0.4439], ["B", "16g", 0.1591, 0.0393, 0.3344], ["B", "16g", 0.2344, 0.0793, 0.5315]], "relaxed_in": "r²SCAN", "starting_structure": "a calculated one from the Materials Project"}, "ground_state": {"method": "r²SCAN", "program": "dft", "energy_above_hull_meV_per_atom": 0, "magnetic_order": "none"}, "run_times": {"this_property": ["HSE06 single point (32 atoms, 3×3×3 k-mesh): 14 s on 16 vCPUs (AMD EPYC).", "HSE06 DFPT permittivity and Born charges with their ground state (32 atoms, 3×3×3 k-mesh, 4×4×4 k-mesh for the field's response in a reduced basis, 384-point k-mesh for the sum of the electric susceptibility, 2×2×2 k-mesh for the exact exchange in that response): 32 min on 32 vCPUs (AMD EPYC).", "Together these used 17 vCPU-hours."]}}